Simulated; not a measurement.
{"formula": "LiB3O5", "space_group": "Pna2_1", "property": "the gap in a hybrid whose share of exact exchange follows the crystal's screening", "method": {"name": "a dielectric-dependent hybrid, starting from the crystal as relaxed in r²SCAN", "program": "dft", "run_in": "DD-r²SCANH", "in_general": "DD-r²SCANH is r²SCAN with a share 1/ε∞ of exact exchange at every range. Elements beyond Ni bring spin–orbit coupling, except beside some lanthanides. Zero-point motion, narrowing wide gaps by up to 1 eV, is omitted. Allowing for both, over 39 solids (Riemelmoser et al., 2026, Nat. Commun. 17, 8323) its mean error was 0.1 eV for gaps under 4.5 eV and 0.4 above. HSE06 rivals it only below 2 eV. The DFT code gives the permittivity and the levels, and our own scripts find the band edges among them.", "caveats": ["This hybrid has no fitted number, but its authors chose r²SCAN as its base by agreement with measured band gaps, and this crystal may have been among those compared."]}, "notes": ["The DFT code calculated the crystal as relaxed in r²SCAN, with no atom moved, in the dielectric-dependent hybrid DD-r²SCANH, which here is r²SCAN with 39.0% exact exchange at every range."], "values": {"band_gap_by_DD-r²SCANH_in_eV": 10.78, "excess_of_the_least_direct_gap_over_the_band_gap_by_DD-r²SCANH_in_eV": 0, "electronic_permittivity_by_r²SCAN": 2.56}, "structure": {"cell": {"a": 8.384, "b": 7.346, "c": 5.188}, "sites": [["Li", "4a", 0.0826, 0.0684, 0], ["B", "4a", 0.0093, 0.6647, 0.1367], ["B", "4a", 0.1576, 0.7486, 0.7589], ["B", "4a", 0.1949, 0.4422, 0.9405], ["O", "4a", 0.0589, 0.7986, 0.9628], ["O", "4a", 0.0853, 0.5032, 0.141], ["O", "4a", 0.1164, 0.2941, 0.7932], ["O", "4a", 0.1601, 0.8733, 0.5635], ["O", "4a", 0.2405, 0.5901, 0.7595]], "relaxed_in": "r²SCAN", "starting_structure": "a measured one from the Crystallography Open Database"}, "notes_on_the_results": {"notes": ["That share is the inverse of the electronic permittivity, which by perturbation theory in r²SCAN is 2.56, the mean of the principal values 2.48, 2.58 and 2.62.", "Band gap in DD-r²SCANH, without spin–orbit coupling: 10.78 eV, direct, at Γ.", "DD-r²SCANH tends to overestimate gaps over 10 eV. In four solids to which it gives 13 to 23 eV, it lies 0.2 to 1.7 eV above the measured gaps, or 0.2 to 1.5 with zero-point motion allowed for (Riemelmoser et al., 2026, Nat. Commun. 17, 8323)."]}, "run_times": {"this_calculation": ["r²SCAN DFPT permittivity and Born charges with their ground state (36 atoms, 45 k-points): 25 s on one H100 GPU.", "r²SCAN-based global hybrid single point with band energies (36 atoms, 24 k-points, bands at 4 k-points): 84 s on 16 vCPUs (AMD EPYC).", "Together these used 22 vCPU-minutes and 25 s of an H100."]}}